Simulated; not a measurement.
{"series": "Selective deposition: Si(OH)(OtBu)₃ [tris(tert-butoxy)(hydroxy)silane], after SiMe₃(NMe₂) [(dimethylamino)trimethylsilane], on two surfaces. The first is each member in turn, and the second is amorphous SiO₂ with 4.1 OH per nm²", "what_changes": "the first surface", "about": "These values are gathered from the members' own records, and the series may have further members that aren't given here. A pair of members is compared in the methods that have both. The methods disagree on it if two put it in opposite orders, each by more than any stated margin, and it's otherwise too close to tell if one is within that margin. Signs are counted likewise. A percentage is null where the mean size is within the margin. Agreement between methods doesn't show that they're right.", "quantities": [{"quantity": "the inhibitor's binding energy on the first clean surface less that on the second, in eV, which is negative where the first binds it more strongly", "methods_and_checks": ["Plane-wave PAW DFT, on periodic slabs. Learned potentials quenched any glass and proposed the poses and paths, and r²SCAN+rVV10 refined the lowest, so it gives the structures, bond lengths and charges. The other functionals' energies are single points on those structures, with hybrids only where the slab has a gap. A lower pose or path may exist, and only a few sorts of first reaction were searched. This method's transition states missed our check against measurements: r²SCAN+rVV10 put 18 of 19, mostly of small molecules on silicon and metals, lower against the gas than experiments do, and was off by 0.38 eV on average (76% of their mean size, or 3.7 decades in a rate at 250 °C), and rev-vdW-DF2 by 0.30 eV (59%). A second check judged r²SCAN+rVV10's mean errors by pass marks that we fixed beforehand. Its measurements are mostly of small molecules, and its desorptions mostly of weakly bound ones, near 200 K. The 55 free-energy barriers to desorption from metals were 22% off, mostly too high, which passes, but is no better than guessing one value for all (rev-vdW-DF2 was 30% off, mostly too low, and misses). Without Au and Ag r²SCAN+rVV10's error is 32%, which would miss. The 31 on bare oxides and graphite were 18% off, which passes (rev-vdW-DF2 was 29% off, and misses). The 20 prefactors of desorption were 1.5 decades off, mostly too high, which only just passes, but is no better than guessing one value for all. The 16 free-energy barriers to a first reaction on metals were 26% off, mostly too low, which misses (rev-vdW-DF2 was 26% off, mostly too low, and misses). The 14 free-energy barriers to a layer's decomposition on metals were 51% off, mostly too high, which misses, and is no better than guessing one value for all (rev-vdW-DF2 was 50% off, and misses). The worst was four times too high, in a perfect layer that left its fragments no free site, and 3 more layers gave no value. The 10 chances that a precursor reacts at a collision were 4.2 decades off, too high in 8, which misses, and is no better than guessing one value for all (rev-vdW-DF2 was 4.0 decades off, too high in 8, and misses). About half of those references are our estimates from the dose that saturates a face, whereas the calculation is for its best site. The 12 chances that H₂ or CH₄ reacts at a collision with a metal were 1.6 decades off, too high in 12, which passes (rev-vdW-DF2 was 1.0 decades off, too high in 10, and passes). The 43 full layers' densities were 27% off, which misses. On metals the outcome was right for 42 of 43 molecules that react on heating, and 18 of 27 that leave whole, which misses. Another 5 of its slowest cases hadn't ended. No rate was checked for a precursor of Mo, Ru or Hf, on a native oxide, or for any precursor on a layer. These are calculated steps on ideal slabs, and no forecast of whether or where a film grows, even where the methods agree. A rule that we built on such steps called 22 of 50 published cases of selective deposition rightly (44%), where always saying “no selectivity” gets 25."], "members": [{"member": "bare Cu(111)", "r²SCAN+rVV10": 0.15, "rev-vdW-DF2": 0.4, "optB88-vdW": 0.49}, {"member": "bare Mo(110)", "r²SCAN+rVV10": -0.25, "rev-vdW-DF2": -0.04, "optB88-vdW": 0.15}, {"member": "bare Ru(0001)", "r²SCAN+rVV10": -0.37, "rev-vdW-DF2": -0.04, "optB88-vdW": 0.14}, {"member": "bare W(110)", "r²SCAN+rVV10": -0.3, "rev-vdW-DF2": -0.05, "optB88-vdW": 0.16}], "agreement": {"margin": 0.05, "all methods": {"on_each_member's_sign": {"agree": 1, "disagree": 3}, "on_each_pair's_order": {"agree": 3, "disagree": 0, "too_close_to_tell": 3}}, "rev-vdW-DF2 against r²SCAN+rVV10": {"on_each_member's_sign": {"agree": 1, "disagree": 0, "too_close_to_tell": 3}, "on_each_pair's_order": {"agree": 3, "disagree": 0, "too_close_to_tell": 3}, "mean_difference": 0.26, "mean_absolute_difference_as_percent_of_the_mean_size": 97.2, "mean_absolute_difference_in_changes_between_members_as_percent_of_their_mean_size": 22.4}, "optB88-vdW against r²SCAN+rVV10": {"on_each_member's_sign": {"agree": 1, "disagree": 3}, "on_each_pair's_order": {"agree": 3, "disagree": 0, "too_close_to_tell": 3}, "mean_difference": 0.427, "mean_absolute_difference_as_percent_of_the_mean_size": 159.8, "mean_absolute_difference_in_changes_between_members_as_percent_of_their_mean_size": 35.4}}}]}